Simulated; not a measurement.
{"formula": "FePtSb6", "space_group": "C2/m", "property": "barrier to an atom's migration", "of": {"atom": "Sb", "mechanism": "vacancy", "path": "the easiest"}, "method": {"name": "r²SCAN+rVV10 in a supercell, on paths from nudged elastic bands in the learned potential PET-MAD", "program": "The DFT code, with UPET 0.3.1 and ASE 3.30 for the paths", "known_error": ""}, "notes": ["The barrier is the least energy, above the lowest form of one isolated vacancy, at which the hops that were found join into an endless path. The energy to make the vacancy, its binding to other defects, and zero-point motion are left out.", "The supercell has 48 atoms and repeats every 9.2 Å, with the crystal's lattice held. The supercell is neutral, but its vacancy may pass charge to the crystal's bands, and a real one may be charged.", "The potential's own figures come from structures that the learned potential PET-MAD relaxed and DFT didn't. The potential was trained on r²SCAN.", "The limiting hop is that of DFT's path, and needn't be the one that sets the potential's own barrier.", "For such a defect a potential can be much farther from DFT than for a simple ion in a salt.", "An element's sites are numbered in the order in which the structure lists them.", "The search follows a limited number of forms and hops, and can miss a lower path.", "Fixed settings of the search for hops, unless a run says otherwise: BFGS relaxes the defect's forms to 0.015 eV/Å or for 150 steps, whichever comes first. Each hop is first relaxed halfway along, in up to 5 of the roomiest ways past the atoms in between. Only hops that may bear on a barrier, and a few more, get a band, by one of those ways. Another way gets one only if its middle lies below that band's top, so a lower way can be missed. A band starts with 5 to 9 images between its ends, and has springs of 1 eV/Å² and the improved tangent. FIRE moves it to 0.3 eV/Å or for 25 steps, and then, with its top image climbing and looser limits for the others, to 0.04 eV/Å or for 80 steps. A band that passes a resting place is split there. A top image that hasn't settled is then moved on its own, by BFGS. A hop is given up if its ends relax to other places, if over 0.12 eV/Å is left on its top image, or if an atom jumps over 2.2 Å between images. In a larger cell BFGS relaxes each form and saddle to 0.01 eV/Å or for 110 steps, with a saddle kept from moving along its unstable mode, or along its band if none is found. It counts as lost there if its fastest atom's distance to one of its 4 nearest neighbours changes by over 0.3 Å. Any band still running 120 minutes into the search is stopped, and so is any relaxation at 180 minutes.", "Fixed settings of the denser bands in PET-MAD: up to 12 hops that still have no saddle, and may decide the easiest path or the barrier that was asked for, get such bands from two starts, and keep the lower. Those have 7 to 35 images between their ends, whatever number the run has set, and springs of 5 eV/Å². FIRE moves them whole for up to 250 steps, and only then do their top images climb, by BFGS. They are given up 220 minutes into the search, and in this potential the search's other two limits on time are 180 minutes longer than usual.", "Fixed settings of DFT's correction of a hop: it takes up to 10 quasi-Newton steps, which start from the potential's force constants and move no atom over 0.2 Å. They end once the next is predicted to change the energy by under 0.02 eV, or 0.06 after the last that is allowed, and that change is added. A saddle whose first forces reach 0.15 eV/Å (rms) is also tested by a step off it, if any step is left.", "The values leave out spin–orbit coupling.", "The remaining notes are on the crystal's structure and ground state.", "Without spin–orbit coupling, a narrow gap in r²SCAN+rVV10 of a compound of Sb, Te, Hg or Tl can be too wide as well as too narrow."], "structure": {"cell": {"a": 13, "b": 9.189, "c": 9.207, "beta": 134.86}, "sites": [["Fe", "4e", 0.25, 0.25, 0], ["Pt", "4f", 0.25, 0.25, 0.5], ["Sb", "4i", 0.151, 0, 0.3014], ["Sb", "4i", 0.1745, 0, 0.0148], ["Sb", "8j", 0.0099, 0.3442, 0.8478], ["Sb", "8j", 0.155, 0.1627, 0.6651]], "relaxed_in": "r²SCAN+rVV10", "starting_structure": "a calculated one from the Alexandria database"}, "values": {"barrier_eV": 1.21, "path_crosses_the_crystal": "in the bc plane", "hops_calculated_in_DFT": [{"between": "Sb1 and Sb2", "length_Å": 2.86, "direction": "in the ac plane", "saddle_above_the_lowest_form_eV": 0.8}, {"between": "Sb3 and Sb3", "length_Å": 2.86, "direction": "along b", "saddle_above_the_lowest_form_eV": 0.82}, {"between": "Sb4 and Sb4", "length_Å": 2.99, "direction": "along b", "saddle_above_the_lowest_form_eV": 0.87}, {"between": "Sb4 and Sb4", "length_Å": 2.86, "direction": "in the ac plane", "saddle_above_the_lowest_form_eV": 0.87}, {"between": "Sb3 and Sb3", "length_Å": 2.99, "direction": "in the ac plane", "saddle_above_the_lowest_form_eV": 0.94}, {"between": "Sb4 and Sb3", "length_Å": 3.69, "saddle_above_the_lowest_form_eV": 1.21}, {"between": "Sb1 and Sb2", "length_Å": 3.0, "direction": "along [101]", "saddle_above_the_lowest_form_eV": 1.24}, {"between": "Sb4 and Sb3", "length_Å": 3.4, "saddle_above_the_lowest_form_eV": 1.25}, {"between": "Sb1 and Sb3", "length_Å": 4.0, "saddle_above_the_lowest_form_eV": 1.3}, {"between": "Sb3 and Sb2", "length_Å": 3.63, "direction": "along ⟨211⟩", "saddle_above_the_lowest_form_eV": 1.37}, {"between": "Sb1 and Sb4", "length_Å": 3.87, "saddle_above_the_lowest_form_eV": 1.4}, {"between": "Sb1 and Sb4", "length_Å": 3.63, "direction": "along ⟨012⟩", "saddle_above_the_lowest_form_eV": 1.41}, {"between": "Sb1 and Sb3", "length_Å": 3.49, "direction": "along ⟨121⟩", "saddle_above_the_lowest_form_eV": 1.51}, {"between": "Sb4 and Sb3", "length_Å": 3.92, "saddle_above_the_lowest_form_eV": 1.51}, {"between": "Sb4 and Sb2", "length_Å": 3.39, "saddle_above_the_lowest_form_eV": 1.52}, {"between": "Sb4 and Sb2", "length_Å": 3.74, "direction": "along ⟨122⟩", "saddle_above_the_lowest_form_eV": 1.52}, {"between": "Sb4 and Sb3", "length_Å": 3.63, "direction": "along [201]", "saddle_above_the_lowest_form_eV": 1.61}, {"between": "Sb3 and Sb2", "length_Å": 3.51, "direction": "along ⟨121⟩", "saddle_above_the_lowest_form_eV": 1.68}], "energy_above_the_lowest_form_eV": {"Sb1": 0.0, "Sb4": 0.08, "Sb3": 0.12}, "neighbours_of_the_moving_atom": {"at_the_limiting_saddle": "1 Fe at 2.56 Å and 3 Sb at 2.81 to 3.26 Å", "nearest_other_atom_there": "Pt at 3.46 Å", "nearest_Fe_there_had_they_not_moved": "2.60 Å", "nearest_Fe_when_it_is_on_its_lattice_site": "1 at 2.51 Å"}, "by_the_learned_potential_alone": {"barrier_without_size_correction_eV": 1.61, "energies_along_the_limiting_hop_without_size_correction_eV": [0.56, 0.98, 1.1, 1.32, 1.54, 1.66, 1.39, 0.97, 0.52], "limiting_hop_bows_by_Å": 1.0}}, "ground_state": {"method": "r²SCAN+rVV10", "program": "dft", "energy_above_hull_meV_per_atom": 0, "magnetic_order": "none"}, "notes_on_the_results": {"notes": ["As the potential relaxes it in this supercell, without DFT, the vacancy is lowest at Sb1. It is 0.52 eV higher at Sb3, 0.56 eV higher at Sb4 and 0.74 eV higher at Sb2.", "The barrier isn't corrected for the strain between the defect and its periodic copies, which is often worth 0.1 eV. The potential's correction, from a cell of 240 atoms (20.0 Å), wasn't applied, since the potential misses r²SCAN+rVV10's energy for a form or saddle here by over 0.2 eV.", "The supercell's net moment is 1.0 μB with the vacancy at rest, and 3.0 at the saddle. Each was started from one pattern of spins, and other states of the spins or orbitals, which weren't searched, could shift the barrier.", "On the potential's vacancy and saddle, r²SCAN+rVV10 found forces of 0.18 eV/Å (rms). Relaxing them in r²SCAN+rVV10 moved atoms by up to 0.22 Å. That took 1 step for the vacancy and 3 steps for the saddle.", "Of 30 candidate hops, the potential has a finished band for 18. Those with no finished band include one from Sb1 to Sb4, of 4.46 Å along ⟨210⟩, whose roughly relaxed middle lies at 2.86 eV.", "Joining hops into one network in all three directions takes 1.25 eV, by a calculation that rests partly on structures which only the potential relaxed.", "In the supercell the potential has 1.57 eV for the saddle that limits its own easiest path, and on the same structures, with no atom moved, a second potential, PET-OMat, has 1.53 eV."]}, "run_times": {"this_property": ["The learned potential PET-MAD, relaxations and nudged elastic bands for a vacancy's hops, then single points of the smaller cell in PET-OMat (47 atoms, at least 18 paths, minima and saddles relaxed again with 239 atoms): 10 min on 16 vCPUs (AMD EPYC).", "The learned potential PET-MAD, finite-difference Hessian to precondition DFT's steps, 21 runs (47 atoms): 28 to 44 s each on 4 vCPUs, summing to 12 min.", "r²SCAN+rVV10 single point, 76 runs (47 atoms, 6 k-points, spin-polarised): 31 s to 2.1 min each on 16 vCPUs, summing to 68 min.", "Together these used 22 vCPU-hours."]}}